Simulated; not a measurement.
{"formula": "CaNi2Zn9", "space_group": "P6/mmm", "property": "orbital make-up of the electronic states", "method": {"name": "r²SCAN, with Löwdin's projections of the states", "program": "our DFT code", "known_error": "In our tests on 61 crystals, our DFT code and VASP agreed within 0.05 eV on a centre and 1 point on a share nine times in ten, but another choice of orbitals often changes a share by 10 to 60% of itself, and typically moves a centre by 0.1 eV, or by 0.3 for an early metal's d and 0.7 for a metal's p."}, "notes": ["Our DFT code projects the states on free atoms' orbitals, made orthogonal by Löwdin's method, and our own script averages over energy, so counts and shares are approximate.", "A shell's centre is the mean energy of the middle 80% of its filled states, over all its element's atoms, and its marks are the means around their 10% and 90% points. Its count includes its share of the bonds, so a formally empty shell has one too.", "In our tests against measurement (in arXiv:1505.05245 and arXiv:2007.11150), r²SCAN put the d states of Zn and Cd 1.6 to 3.2 eV too high.", "Energies are from the Fermi level, and states are counted down to −12 eV, or −17 for Zn 3d. A shell may have gaps between its marks, so its centre is a mean and needn't be a level. Weight in a distant band can pull a mark far out, and the centre too.", "Densities of states are of both spins, and are converged to about 5%, except beside narrow peaks and in dips. Those at the Fermi level are averaged over about 0.1 eV, so beside a steep edge they take in its tail.", "The empty d shell of Ca is projected on for the shares, and not for the counts.", "The d shell of Ca is wide enough to take in part of the neighbours' states, so its weight at the Fermi level can be too high."], "caution": "Some of these results are doubtful; see the notes after them.", "values": {"filled_shells": {"Ni 3d": {"electrons_per_atom": 9.1, "centre_eV": -1.71, "lower_mark_eV": -2.9, "upper_mark_eV": -0.8}, "Zn 3d": {"electrons_per_atom": 10.0, "centre_eV": -7.36, "lower_mark_eV": -7.9, "upper_mark_eV": -6.9}}, "states_at_the_fermi_level_per_eV_per_atom": 0.4, "mean_states_per_eV_per_atom_in_ranges_from_the_fermi_level": {"−1.5 to 0 eV": 0.65, "−0.3 to 0 eV": 0.46, "0 to 0.3 eV": 0.35, "0 to 1.5 eV": 0.27}, "shares_at_the_fermi_level_percent": {"Ni 3d": 27, "Ca 3d": 11, "Zn 3d": 1, "the rest": 61}, "states_at_the_fermi_level_per_eV_per_atom_of_its_element": {"Ca 3d": 0.51, "Ni 3d": 0.64, "Zn 3d": 0.008}}, "structure": {"cell": {"a": 8.275, "c": 3.042}, "sites": [["Ca", "1a", 0, 0, 0], ["Ni", "2c", "1/3", "2/3", 0], ["Zn", "3f", 0.5, 0, 0], ["Zn", "6m", 0.1928, 0.3856, 0.5]], "relaxed_in": "r²SCAN", "starting_structure": "a calculated one from the Alexandria database"}, "ground_state": {"method": "r²SCAN", "program": "our DFT code", "energy_above_hull_meV_per_atom": 129, "magnetic_order": "none"}, "notes_on_the_results": {"notes": ["Within 1.5 eV of the Fermi level the density of states, per eV and atom and averaged over about 0.1 eV, is highest (1.22) at −1.30 eV. It stays above half of that from −2.33 to −0.83 eV, which reaches beyond those 1.5 eV. Within 1.5 eV of the Fermi level it is lowest (0.19) at +0.75 eV.", "The rest of the states lies in shells that aren't named, such as most elements' outer s, or in no orbital, as between the atoms. At the Fermi level it is so large that the named shells are a poor description. Most metals' empty p shells aren't projected on, so their neighbours' counts and shares take in part of that weight.", "The remaining notes are on the crystal's structure and ground state.", "Another structure of this formula, one from Alexandria in space group I4_1/amd, lies 107 meV per atom below the crystal."]}, "run_times": {"this_property": ["Our DFT code, r²SCAN single point with density of states, 2 runs (12 atoms, 300 k-points, 1,782-point k-mesh for the density of states): 20 s each on 16 vCPUs (Intel Xeon).", "Of these, the runs added for the analysis of the shells (methods run: r²SCAN) used 5.3 vCPU-minutes.", "Of these, the runs added for the analysis of the Fermi level (methods run: r²SCAN) used 5.3 vCPU-minutes.", "A calculation may also rest on runs that weren't added for it."]}}